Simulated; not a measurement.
{"formula": "Ge", "space_group": "P6_3/mmc", "property": "point defect", "of": {"defect": "interstitial Li"}, "method": {"name": "HSE06 supercell at one k-point, with the atoms held where r²SCAN left them after a search in PBEsol, and corrected for its size", "program": "VASP 6.6.1, with our DFT code for the band gap and the permittivities, and pydefect 0.10.1 for the correction", "known_error": "This sort of defect wasn't checked systematically, but donors' levels deeper than 0.1 eV were 0.3 eV from measured ones on average, and anion vacancies' 0.5 eV; those tests had no host whose gap r²SCAN closes."}, "notes": ["A shallow level's depth isn't the hybrid's own, since the model takes its mass and permittivity from the study in r²SCAN."], "caution": "Some of these results are doubtful; see the notes after them.", "structure": {"cell": {"a": 3.996, "c": 6.603}, "sites": [["Ge", "4f", "1/3", "2/3", 0.063]], "relaxed_in": "r²SCAN", "starting_structure": "a calculated one from the Materials Project"}, "values": {"host_band_gap_eV": 0.39, "stable_charges": [1, 0], "transition_levels": [{"charges": "+1/0", "above_valence_band_eV": 0.39, "below_conduction_band_eV": 0.0, "kind": "shallow donor"}]}, "measured": ["Measured on Ge (Fd-3m): defect level below the conduction band 0.0093 eV (for Li, donor, interstitial).", "Measured on Ge (Fd-3m): defect level below the conduction band 0.0093 eV (for Li, donor, interstitial, dilute limit)."], "ground_state": {"method": "r²SCAN", "program": "our DFT code", "energy_above_hull_meV_per_atom": 16, "magnetic_order": "none"}, "notes_on_the_results": {"notes": ["Charges from +1 to −1 were calculated, in a supercell of 48 atoms whose images lie 10.4 Å apart. There, at one mean-value k-point, away from Γ, VASP relaxed seven defect structures with PBEsol, and then, with r²SCAN, the best at each charge that the defect held. A relaxation stops, often at its first step in the second functional, once it is predicted to gain under 4 meV more in the first or 8 meV in the second, and that gain is counted. One that runs out of steps may have up to 50 meV left. The size correction (after Kumagai and Oba) uses a static permittivity of 13.9 to 15.6 by axis, from our DFT code's perturbation theory with r²SCAN. That functional gives this crystal a direct gap of only 0.10 eV, so the permittivity is a rough one, from a coarse k-mesh that avoids the points of high symmetry.", "VASP then ran HSE06 on two of the defect's structures and on the perfect cell, with the atoms held. Those are the states that were stable in r²SCAN or might become so, and the hybrid hasn't tested any other charge. The valence-band top is the perfect cell's highest level, moved by r²SCAN's step from its k-point to the true top, and the gap of 0.4 eV is HSE06's by our DFT code.", "As the Fermi level rises through the gap, the defect's charge goes from +1 to 0. (+1/0) is shallow: no deeper state of its electron was found, and a hydrogen-like model with a calculated band mass of 0.12 free-electron masses binds it by under 0.01 eV. No negative state was found to be stable in the gap.", "Counting from the valence-band top, the study from r²SCAN's energies, in the same gap, has (+1/0) shallow, under 0.01 eV from the conduction-band bottom by a hydrogen-like model.", "At a charge of +1, it has 12 Ge at 2.66 to 3.12 Å.", "In HSE06 some of the charge is in a band at a charge of 0, so that state is left out.", "These further numbers aren't settled. A state at a charge of 0 isn't counted, since some of the charge is in a band. If it is counted, then by HSE06's own states, at +1 and 0, (+1/0) lies 0.44 eV inside the conduction band. The energy of so spread an electron depends on the cell. At its one k-point, the perfect crystal's lowest empty level lies 0.74 eV above the conduction-band bottom, and the electron gains up to 0.12 eV by exchange with itself.", "With so narrow a gap in r²SCAN the bands are far from parabolic, so the band mass is rough, and so is a shallow level's depth. Only the nearest neighbours are listed, so longer bonds may be left out.", "The remaining notes are on the crystal's structure and ground state.", "Another structure of this formula, a measured one (COD 9011999) in space group Fd-3m, lies 15 meV per atom below the crystal.", "In r²SCAN, a gap as narrow as this crystal's is often half the real one, or less."]}, "run_times": {"this_property": ["Our DFT code, r²SCAN single point, 2 runs (4 atoms): 5 s (144 k-points) and 12 s (2,890 k-points) on 4 vCPUs (AMD EPYC).", "Our DFT code, HSE06 single point with band energies, 3 runs (4 atoms, 196 k-points): from 17 s (bands at 1 k-point) to 19 s (bands at 3 k-points) on 16 vCPUs (AMD EPYC), summing to 55 s.", "Our DFT code, r²SCAN single point with band energies (4 atoms, 320 k-points, bands at 4 k-points): 4 s on 4 vCPUs (AMD EPYC).", "Our DFT code, r²SCAN DFPT permittivity and Born charges with their ground state (4 atoms, 144 k-points): 2.2 min on 4 vCPUs (AMD EPYC).", "Our DFT code, r²SCAN DFPT Γ-point phonons with their ground state (4 atoms, 144 k-points): 3.0 min on 4 vCPUs (AMD EPYC).", "pydefect, finite-size charge corrections, 8 runs: 2 s each on 4 vCPUs (AMD EPYC), summing to 16 s.", "Its runs, timed or not, include those on the perfect crystal, and the semilocal search for the defect's structures."]}}